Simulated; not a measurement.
{"formula": "SnTeSe4", "space_group": "C2/m", "property": "Seebeck coefficient against doping and temperature", "of": {"carriers": "holes"}, "method": {"name": "Boltzmann equation at a constant relaxation time, on HSE06's bands with spin–orbit coupling, as our own script fitted them to its levels and r²SCAN's", "program": "The DFT code and BoltzTraP2 26.3.1", "known_error": "In our tests on 16 doped crystals with gaps under 1 eV in r²SCAN, it missed 66 measured coefficients by 20 μV/K in the median, and nine in ten by under 70."}, "notes": ["BoltzTraP2 interpolated the bands from 681 k-points that symmetry leaves distinct, and misses further points near the edges by about 1 meV.", "The undoped values hang on the gap, and the coefficient above all on the assumption that electrons and holes have the same relaxation time. At 300 K they hold only for a perfect crystal, since a real one's defects can outnumber so few carriers.", "Each mass is that of one parabolic band with as many holes and the same conductivity or Seebeck coefficient. Those are of the holes alone, and count the undoped crystal's own among them.", "The values without an axis are for grains of all orientations side by side. In so low a symmetry the axes are the conductivity's principal ones, which are found anew at each doping and temperature.", "While one sign of carrier conducts, the coefficient depends on how the relaxation time changes with energy, and not on its length. The second set of values has scattering in proportion to the density of states, which in doped crystals missed measurements by more, nearly always falling short, and sometimes had the wrong sign.", "Doping only moves the Fermi level in the static crystal's bands, which is crude at 10²¹ per cm³. Phonon drag and polarons are left out, and whether the crystal can be so doped or so heated isn't calculated."], "caution": "Some of these results are doubtful; see the notes after them.", "values": {"net_doping_per_cm3": [1e+18, 1e+19, 1e+20, 1e+21], "seebeck_coefficient_microvolt_per_K": {"300 K": [482, 288, 134, 47], "600 K": [296, 407, 231, 89], "900 K": [-44, 215, 284, 122]}, "seebeck_coefficient_with_scattering_by_density_of_states_microvolt_per_K": {"300 K": [411, 219, 58, 29], "600 K": [128, 308, 138, 50], "900 K": [-150, 60, 192, 73]}, "seebeck_coefficient_by_axis_microvolt_per_K": {"best conducting": {"300 K": [483, 290, 135, 43], "600 K": [398, 408, 229, 81], "900 K": [53, 279, 278, 110]}, "second": {"300 K": [482, 289, 138, 51], "600 K": [79, 414, 238, 97], "900 K": [-216, 76, 294, 136]}, "third": {"300 K": [478, 285, 129, 51], "600 K": [330, 395, 227, 102], "900 K": [53, 250, 286, 133]}}, "conductivity_over_relaxation_time_1e18_per_ohm_m_s": {"300 K": [0.056, 0.56, 5.2, 41], "600 K": [0.081, 0.5, 4.7, 39], "900 K": [0.64, 0.74, 4.3, 37]}, "conductivity_over_relaxation_time_by_axis_1e18_per_ohm_m_s": {"best conducting": {"300 K": [0.093, 0.92, 8.7, 68], "600 K": [0.12, 0.82, 7.9, 63], "900 K": [0.84, 1.1, 7.1, 58]}, "second": {"300 K": [0.04, 0.4, 3.8, 33], "600 K": [0.066, 0.36, 3.5, 32], "900 K": [0.7, 0.63, 3.3, 31]}, "third": {"300 K": [0.036, 0.35, 3.2, 22], "600 K": [0.057, 0.3, 2.8, 23], "900 K": [0.39, 0.49, 2.7, 23]}}, "undoped_seebeck_coefficient_microvolt_per_K": {"300 K": -116, "600 K": -91, "900 K": -79}, "undoped_seebeck_coefficient_with_scattering_by_density_of_states_microvolt_per_K": {"300 K": -298, "600 K": -208, "900 K": -172}, "undoped_seebeck_coefficient_by_axis_microvolt_per_K": {"best conducting": {"300 K": 217, "600 K": 72, "900 K": 17}, "second": {"300 K": -478, "600 K": -318, "900 K": -242}, "third": {"300 K": -114, "600 K": -19, "900 K": 20}}, "undoped_conductivity_over_relaxation_time_1e18_per_ohm_m_s": {"300 K": 0.00023, "600 K": 0.07, "900 K": 0.65}, "undoped_conductivity_over_relaxation_time_by_axis_1e18_per_ohm_m_s": {"best conducting": {"300 K": 0.00027, "600 K": 0.087, "900 K": 0.83}, "second": {"300 K": 0.00025, "600 K": 0.077, "900 K": 0.73}, "third": {"300 K": 0.00016, "600 K": 0.046, "900 K": 0.39}}, "undoped_carriers_of_each_sign_per_cm3": {"300 K": 1700000000000000.0, "600 K": 5.8e+17, "900 K": 5.8e+18}, "fermi_level_below_the_valence_band_top_eV": {"300 K": [-0.08, -0.01, 0.08, 0.25], "600 K": [-0.21, -0.1, 0.03, 0.24], "900 K": [-0.25, -0.2, -0.03, 0.22]}, "conductivity_mass_in_electron_masses": {"300 K": [0.5, 0.51, 0.54, 0.69], "600 K": [0.57, 0.57, 0.59, 0.72], "900 K": [0.64, 0.64, 0.65, 0.76]}, "seebeck_mass_in_electron_masses": {"300 K": [0.91, 0.93, 1.1, 1.6], "600 K": [1.2, 1.2, 1.3, 1.6], "900 K": [1.4, 1.4, 1.4, 1.5]}, "highest_power_factor_over_relaxation_time_1e10_W_per_m_K2_s": {"300 K": 13, "600 K": 35, "900 K": 57}, "doping_at_that_power_factor_per_cm3": {"300 K": 4e+20, "600 K": 5e+20, "900 K": 7e+20}, "seebeck_coefficient_at_that_power_factor_microvolt_per_K": {"300 K": 84, "600 K": 130, "900 K": 150}, "with_a_coefficient_of_at_least_100_microvolt_per_K": {"highest_power_factor_over_relaxation_time_1e10_W_per_m_K2_s": {"300 K": 12}, "doping_at_that_power_factor_per_cm3": {"300 K": 2e+20}, "seebeck_coefficient_at_that_power_factor_microvolt_per_K": {"300 K": 101}}, "gap_of_these_bands_eV": 0.47}, "structure": {"cell": {"a": 12.688, "b": 3.883, "c": 6.71, "beta": 100.12}, "sites": [["Sn", "2a", 0, 0, 0], ["Te", "2d", 0, 0.5, 0.5], ["Se", "4i", 0.1316, 0, 0.3676], ["Se", "4i", 0.3716, 0, 0.114]], "relaxed_in": "r²SCAN+rVV10", "starting_structure": "a calculated one from the Open Quantum Materials Database"}, "ground_state": {"method": "r²SCAN+rVV10", "program": "dft", "energy_above_hull_meV_per_atom": 15, "magnetic_order": "none"}, "notes_on_the_results": {"notes": ["The bands are r²SCAN's, corrected by a fit to HSE06's own levels at 48 k-points. Near the edges the fit misses a point that is left out of it by about 5 meV, on average.", "The bands have a gap of 0.47 eV, against a gap of 0.23 eV in r²SCAN with spin–orbit coupling. HSE06 was made self-consistent on a thin k-mesh, which can widen a narrow gap by about 0.05 eV.", "Within 0.3 eV of their top, the valence bands have maxima at a point near k = (0, 0.14, 0.5) (2 valleys) and at a point near k = (0.01, 0.24, 0) (2 valleys, 0.10 eV lower). Here k is in the reciprocal axes of the conventional cell. Valleys with a barrier of under 15 meV between them count as one.", "The undoped crystal's own electrons and holes change the coefficient by 10 μV/K or more up to 10¹⁸ per cm³ at 600 K and up to 10¹⁹ at 900 K, and the second set's often at heavier doping and lower temperature too. Those values, of which some even have their sign reversed, hang on the gap, and on giving electrons and holes the same relaxation time.", "The highest power factor is sought among the dopings of 10¹⁷ to 10²¹ per cm³ that give the coefficient the carriers' own sign, and leave the Fermi level within 0.5 eV of the gap. At 300 K its coefficient is under 100 μV/K in size, so the carriers' own conduction of heat would leave a poor thermoelectric.", "The remaining notes are on the crystal's structure and ground state.", "The crystal's relaxation began in space group P-1 with 6 atoms in the primitive cell, and ended within 0.03 Å of the higher symmetry of space group C2/m.", "In r²SCAN+rVV10, a gap as narrow as this crystal's is often half the real one, or less."]}, "run_times": {"this_property": ["r²SCAN single point, 2 runs (6 atoms): 13 s (60 k-points) and 32 s (264 k-points) on 4 vCPUs (AMD EPYC).", "r²SCAN single point with band energies (6 atoms, 128 k-points, bands at 429 k-points): 12 s on 16 vCPUs (AMD EPYC).", "r²SCAN single point with band energies, 2 runs (6 atoms, 128 k-points): 23 s (bands at 30 k-points) and 24 s (bands at 59 k-points) on 4 vCPUs (AMD EPYC).", "r²SCAN+SOC single point with band energies, 8 runs (6 atoms, 128 k-points): from 17 s (bands at 16 k-points) to 41 s (bands at 133 k-points) on 16 vCPUs (Intel Xeon), summing to 4.2 min.", "Gaussian-process model of a hybrid's correction to the bands, 3 runs: 2 s each on 4 vCPUs (AMD EPYC), summing to 6 s.", "HSE06+SOC single point with band energies, 2 runs (6 atoms, 30 k-points, light settings): 33 s (bands at 14 k-points) and 37 s (bands at 18 k-points) on 16 vCPUs (AMD EPYC).", "BoltzTraP2, band interpolation and Boltzmann transport (6 atoms, 5 bands, 681 irreducible k-points): 14 s on 4 vCPUs (AMD EPYC).", "BoltzTraP2, band interpolation and search for valleys (6 atoms, 5 bands, 681 irreducible k-points): 11 s on 4 vCPUs (AMD EPYC).", "Together these used 98 vCPU-minutes."]}}